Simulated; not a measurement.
{"formula": "LiSr2NTe", "space_group": "P4/mmm", "property": "band gap", "method": {"name": "HSE06, without phonons or spin–orbit coupling, but for the values that name the coupling", "program": "dft", "known_error": "In our tests on 27 semiconductors to which it gave under 1 eV, HSE06 missed the measured gap by 0.2 eV on average."}, "notes": ["The change that spin–orbit coupling makes to the gap is from HSE06 made self-consistent with it."], "values": {"band_gap_eV": 0.96, "gap_type": "direct", "valence_top_at": "Γ", "conduction_bottom_at": "Γ", "least_direct_gap_eV": 0.96, "band_gap_with_spin_orbit_eV": 0.92, "least_direct_gap_with_spin_orbit_eV": 0.92}, "structure": {"cell": {"a": 5.27, "c": 4.288}, "sites": [["Li", "1a", 0, 0, 0], ["Sr", "2e", 0, 0.5, 0.5], ["N", "1b", 0, 0, 0.5], ["Te", "1c", 0.5, 0.5, 0]], "relaxed_in": "r²SCAN", "starting_structure": "a calculated one from the Alexandria database"}, "ground_state": {"method": "r²SCAN", "program": "dft", "energy_above_hull_meV_per_atom": 40, "band_gap_eV": 0.41, "band_gap_with_spin_orbit_eV": 0.39, "magnetic_order": "none"}, "notes_on_the_results": {"notes": ["The coupling changes the ground state's gap by at most a third, and on average narrows its direct gaps by under a third of the least one, so the bands are taken not to be inverted by it."]}, "run_times": {"this_property": ["HSE06 single point with band energies (5 atoms, 175 k-points, bands at 2 k-points): 9 s on 16 vCPUs (AMD EPYC).", "HSE06+SOC single point with band energies (5 atoms, 175 k-points, bands at 1 k-point): 56 s on 16 vCPUs (Intel Xeon).", "Together these used 17 vCPU-minutes."]}}